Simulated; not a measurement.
{"formula": "CaPd3O6", "space_group": "Cmmm", "property": "effective masses", "method": {"name": "r²SCAN without spin–orbit coupling or phonons, as the bare bands' conductivity masses, averaged over each edge's carriers at 300 K", "program": "The DFT code and BoltzTraP2 26.3.1"}, "notes": ["A carrier's mass is the harmonic mean over directions.", "The distance to the next band is the least at one k-point, among the states within 0.1 eV of the edge.", "Coordinates of k are in the reciprocal axes of the conventional cell."], "caution": "Some of these results are doubtful; see the notes after them.", "structure": {"cell": {"a": 7.213, "b": 10.159, "c": 3.174}, "sites": [["Ca", "2a", 0, 0, 0], ["Pd", "2b", 0.5, 0, 0], ["Pd", "4f", 0.25, 0.25, 0.5], ["O", "4j", 0, 0.1653, 0.5], ["O", "8p", 0.2052, 0.3711, 0]], "relaxed_in": "r²SCAN", "starting_structure": "a calculated one from the Open Quantum Materials Database"}, "values": {"electron_mass_mₑ": 2.2, "electron_masses_by_direction_mₑ": {"along a": 1.6, "along c": 1.8, "along b": 4.7}, "electron_density_of_states_mass_mₑ": 3.3, "effective_density_of_conduction_states_at_300_K_per_cm3": 1.5e+20, "conduction_bottom_at": "near k = (0, 0.76, 0.5)", "distance_to_the_next_conduction_band_eV": 0.29, "hole_mass_mₑ": 1.7, "hole_masses_by_direction_mₑ": {"along c": 0.61, "along b": 14, "along a": 19}, "hole_density_of_states_mass_mₑ": 5.1, "effective_density_of_valence_states_at_300_K_per_cm3": 2.9e+20, "valence_top_at": "zone-boundary point k = (0.5, 0.5, 0.5)", "distance_to_the_next_valence_band_eV": 0.38}, "ground_state": {"method": "r²SCAN", "program": "dft", "energy_above_hull_meV_per_atom": 0, "magnetic_order": "none"}, "notes_on_the_results": {"notes": ["HSE06 puts the conduction bottom at zone-boundary point k = (0, 1, 0.5), so the electrons' masses may differ from these.", "HSE06 puts the valence top at zone-boundary point k = (0, 0, 0.5), so the holes' masses may differ from these.", "The gap of these bands, 0.28 eV, is well under HSE06's with spin–orbit coupling, 1.17, so their edges may be other states than the real ones, or have other shapes.", "The remaining notes are on the crystal's structure and ground state.", "In r²SCAN, a gap as narrow as this crystal's is often half the real one, or less."], "on_the_method": {"known_error": "These bands' gap is far from HSE06's, which our tests don't cover, and a light band's mass can then be off by a factor of two or more."}}, "run_times": {"this_property": ["r²SCAN single point with band energies, 3 runs (10 atoms, 180 k-points): from 7 s (bands at 15 k-points) to 10 s (bands at 80 k-points) on 4 vCPUs (AMD EPYC), summing to 24 s.", "r²SCAN single point with band energies, 4 runs (10 atoms, 180 k-points): from 11 s (bands at 320 k-points) to 17 s (bands at 273 k-points) on 16 vCPUs (AMD EPYC), summing to 55 s.", "BoltzTraP2, band interpolation and Boltzmann transport (10 atoms, 4 bands, 591 irreducible k-points): 31 s on 4 vCPUs (Intel Xeon).", "Together these used 18 vCPU-minutes."]}}